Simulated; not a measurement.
{"formula": "Li4MgAu2Sn", "space_group": "P-4m2", "property": "relaxed structure and formation energy", "method": {"name": "r²SCAN", "program": "our DFT code", "known_error": "On alloys and other crystals with few anions or none in our tests, it missed measured formation enthalpies by 0.05 eV per atom and volumes by 1.5% on average. Its competing phases and elements may have used any of our builds. Put on one zero, their energies agreed within 0.13 meV per atom in nine of ten, but about one magnetic run in fifty ended in another state."}, "notes": ["A learned potential took the relaxation's first steps, and DFT finished it. No distortion of lower symmetry was looked for, except any that an order of spins or orbitals brings, so the crystal may be unstable against one.", "The values with spin–orbit coupling rest on a further run, with no atom moved. All the others leave it out. In our tests on six compounds, our DFT code and VASP differed by 0.01 eV per atom on average in the coupling's effect on the formation energy.", "The hull is built from a list of measured and predicted phases of these elements, in the same method. Most of those were relaxed by a learned potential and then loosely by DFT, which in a few left the potential's cell as it was.", "In our tests the cohesive energies of 22 transition metals missed by 0.4 eV per atom on average, and a compound carries its elements' errors in proportion.", "The states at the Fermi level are averaged over about 0.1 eV.", "A label such as Li1 counts that element's sites, in the structure's order.", "The formation energy is relative to bcc Li, hcp Mg, fcc Au and grey Sn.", "Our list of phases has no other structure of this formula, so none was compared.", "r²SCAN puts grey tin, the reference for Sn, about 0.1 eV per atom too far below white tin, the metal (against the real difference in Mehl et al., arXiv:2010.07168). So a metal's formation energy can be about 0.1 eV too high for each Sn atom, as our fit to measured intermetallics also finds, with a wide scatter. That changes its energy above the hull only where elemental Sn is a competing phase."], "structure": {"cell": {"a": 4.561, "c": 6.432}, "sites": [["Li", "1a", 0, 0, 0], ["Li", "1c", 0.5, 0.5, 0.5], ["Li", "2g", 0, 0.5, 0.2478], ["Mg", "1b", 0.5, 0.5, 0], ["Au", "2g", 0, 0.5, 0.7569], ["Sn", "1d", 0, 0, 0.5]], "relaxed_in": "r²SCAN", "before_relaxation": {"source": "a calculated one from the Open Quantum Materials Database", "space_group": "P-4m2", "cell": {"a": 4.578, "c": 6.419}, "sites": [["Li", "1a", 0, 0, 0], ["Li", "1c", 0.5, 0.5, 0.5], ["Li", "2g", 0, 0.5, 0.249], ["Mg", "1b", 0.5, 0.5, 0], ["Au", "2g", 0, 0.5, 0.7592], ["Sn", "1d", 0, 0, 0.5]]}}, "values": {"formation_energy_eV_per_atom": -0.494, "energy_above_hull_meV_per_atom": 11, "cohesive_energy_eV_per_atom": 2.76, "band_gap_eV": 0.0, "states_at_fermi_level_per_eV_per_atom": 0.28, "unenhanced_sommerfeld_coefficient_mJ_per_K2_per_mol_of_atoms": 0.65, "density_g_per_cm3": 7.01, "volume_Å3_per_atom": 16.73, "magnetic_order": "none", "formation_energy_with_spin_orbit_eV_per_atom": -0.505, "band_gap_with_spin_orbit_eV": 0.0, "states_at_fermi_level_with_spin_orbit_per_eV_per_atom": 0.28, "dimensions_of_bonding": 3, "is_polar": false, "nearest_neighbours_Å": {"Li–Au": 2.77, "Mg–Au": 2.77, "Li–Li": 2.78, "Li–Sn": 2.8}, "neighbours": {"Li1": "4 Au at 2.77 Å, 4 Li at 2.78 Å, 2 Sn at 3.22 Å and 4 Mg at 3.23 Å", "Li2": "4 Li at 2.80 Å, 4 Au at 2.82 Å, 2 Mg at 3.22 Å and 4 Sn at 3.23 Å", "Li3": "4 Li (2 at 2.78 and 2 at 2.80 Å), 2 Mg at 2.78 Å, 2 Sn at 2.80 Å and 6 Au (1 at 3.16, 4 at 3.23 and 1 at 3.27 Å)", "Mg": "4 Au at 2.77 Å and 10 Li (4 at 2.78, 2 at 3.22 and 4 at 3.23 Å)", "Au": "10 Li (4 at 2.77 to 2.82 and 6 at 3.16 to 3.27 Å), 2 Mg at 2.77 Å and 2 Sn at 2.82 Å", "Sn": "10 Li (4 at 2.80, 2 at 3.22 and 4 at 3.23 Å) and 4 Au at 2.82 Å"}, "lowest_mixture_of_other_formulas": [{"formula": "Li3Mg2Au3", "space_group": "R3m", "share_of_atoms": 0.5, "formation_energy_eV_per_atom": -0.521, "structure_is_by_analogy": true}, {"formula": "Li3Sn", "space_group": "R-3m", "share_of_atoms": 0.25, "formation_energy_eV_per_atom": -0.432, "structure_is_from": "our own calculations"}, {"formula": "Li2AuSn", "space_group": "F-43m", "share_of_atoms": 0.25, "formation_energy_eV_per_atom": -0.548, "structure_is_from": "the Materials Project"}], "energy_above_that_mixture_meV_per_atom": 11}, "notes_on_the_results": {"notes": ["No moments survive from a start with parallel spins."]}, "run_times": {"relaxation_and_ground_state": ["The learned potential PET-MAD, first guess at the structure, which DFT may not use (8 atoms): 13 s on 4 vCPUs (AMD EPYC).", "Our DFT code, r²SCAN single point, 4 runs (8 atoms): from 11 s (64 k-points, spin-polarised) to 15 s (256 k-points, spin-polarised, light settings) on 4 vCPUs (Intel Xeon), summing to 52 s.", "Our DFT code, r²SCAN relaxation (8 atoms, 256 k-points, 4 steps): 15 s on 4 vCPUs (Intel Xeon).", "Our DFT code, r²SCAN single point with band energies (8 atoms, 360 k-points, bands at 157 k-points): 30 s on 4 vCPUs (Intel Xeon).", "Our DFT code, r²SCAN single point with density of states (8 atoms, 245 k-points, 1,960-point k-mesh for the density of states): 21 s on 4 vCPUs (Intel Xeon).", "Our DFT code, r²SCAN+SOC single point with density of states (8 atoms, 245 k-points, 1,960-point k-mesh for the density of states): 40 s on 16 vCPUs (Intel Xeon).", "Together these used 19 vCPU-minutes."]}}